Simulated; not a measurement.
{"formula": "Y2SnS", "space_group": "R3m", "property": "Mössbauer parameters", "of": {"nucleus": "119Sn"}, "method": {"name": "r²SCAN", "program": "dft", "known_error": "In our tests its isomer shifts missed 27 measured ones by 0.12 mm/s on average, and its splittings were typically a quarter off, and too large for tin(II)."}, "notes": ["The parameters are for atoms at rest. Velocities are for the γ ray of 23.87 keV. The splitting has the sign of eQVzz, for the excited level's tabulated quadrupole moment Q of −132 mb (Stone, IAEA, INDC(NDS)-0833, 2021).", "The isomer shift is against CaSnO₃ or SnO₂, from the density at the nucleus by a straight line that is fitted to the measured shifts of 27 sites. How well it ranks similar crystals hasn't been tested.", "Spin–orbit coupling is left out, which can move the gradients at and beside Sn. In our tests it moved some heavy elements' by next to nothing, and Bi's in Bi₂Se₃ by over half."], "values": {"sites": {"Sn": {"isomer_shift_mm_per_s": 2.17, "quadrupole_splitting_mm_per_s": 2.53, "Vzz_1e21_V_per_m2": -30.5, "asymmetry": 0, "Vzz_axis": "along c"}}}, "structure": {"cell": {"a": 3.813, "c": 23.712}, "sites": [["Y", "3a", 0, 0, 0], ["Y", "3a", 0, 0, 0.1971], ["Sn", "3a", 0, 0, 0.4312], ["S", "3a", 0, 0, 0.5998]], "relaxed_in": "r²SCAN", "starting_structure": "a calculated one from the Alexandria database"}, "ground_state": {"method": "r²SCAN", "program": "dft", "energy_above_hull_meV_per_atom": 138, "magnetic_order": "none"}, "notes_on_the_results": {"notes": ["By Löwdin's projections, Sn's valence shell holds 1.47 s and 2.92 p electrons, of which the p orbital along the axis of Vzz holds 1.23 electrons, and the two across it 0.84 each on average. These counts move charge from anions to cations, so they compare only between sites with like neighbours, and to about 0.03 electron. In our tests such counts followed large changes of a gradient, but not always those of about 10%. In a few test crystals an s electron was worth about +3.6 mm/s of shift, and a p electron −0.4."]}, "run_times": {"this_property": ["r²SCAN single point with electric field gradients, 2 runs (4 atoms): 8 s (4,624 k-points) and 18 s (10,800 k-points) on 16 vCPUs (Intel Xeon).", "r²SCAN single point (4 atoms, 2,700 k-points): 23 s on 4 vCPUs (Intel Xeon).", "Together these used 8.5 vCPU-minutes."]}}